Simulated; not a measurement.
{"material": "amorphous SiO₂/largely crystalline HfO₂ with an oxide layer of 75% Nb and 25% Mg", "family": "dipole layers between amorphous silica and largely crystalline hafnia", "design": {"dopant": "Mg", "codopant": "Nb", "share": 75}, "added_cations_1e14_per_cm2": {"Mg": 1.81, "Nb": 5.44}, "method": "Learned potentials made this structure. NEP89 quenched the two films, and PET-MAD relaxed them, and then, with every mass set to 25 u, melted the middle of the stack at 5000 K, held it at 3200 K for 4.5 ps, cooled it to 1400 K in 9 ps and then to 100 K, and relaxed it. r²SCAN at 500 eV (PAW, Γ point, dipole correction) then relaxed it for up to 12 steps, towards 0.12 eV/Å. Atoms tagged 0 stayed where the potentials put them, and those tagged 2 moved as one body. The undoped stacks' and crystalline oxides' values were calculated beforehand in the DFT code, with the same PAW files. A threshold shift is the vacuum step of a blank, which is the same stack with a layer of HfO₂, less this stack's.", "check_against_measurements": "This method missed its check: for six elements, differences between mean shifts were 0.32 V off, where 0.25 was allowed and predicting no change gives 0.44. That supports a large change's direction, and not its size. The other quantities are unchecked. No measured shift was compared for Nb.", "limits": "There is no silicon channel, gate metal or fixed charge, and the layer was put at the interface by hand. The potentials have no explicit long-range electrostatics. PET-MAD's energies favour large dipoles more than r²SCAN's do, so it probably exaggerates differences between layers. The slab's free faces can set its gap. The melt's height is fixed by an assumed volume for each oxide, which the added thickness mostly repeats.", "note": "This is one small glass. Its step scatters from glass to glass by 0.6 to 1.2 V, depending on the layer, so only the mean of many is a prediction. A state's shares are as the DFT code divides it among the atoms, and another division would give other shares.", "zero_of_the_shifts": "The blank only adds HfO₂ to HfO₂, which should shift nothing, yet its vacuum step lies 0.26 ± 0.05 V from that of the stack with no layer, for an unknown cause. So the zero of these shifts is unsure by about that much, and those from the blank were mostly more negative than the measured ones. This layer's mean shift is negative from the blank and positive from the stack with no layer, so the calculation doesn't show which way it moves a threshold.", "threshold_shift_of_all_cells_V": {"mean": -0.23, "standard_error": 0.07, "cells": 128, "mean_from_the_stack_with_no_layer": 0.035}, "r2SCAN": {"vacuum_step_hafnia_less_silica_eV": -1.256, "slab_gap_eV": 3.112, "highest_filled_state_shares": {"O": 0.94, "Si": 0.0, "Hf": 0.04, "Nb": 0.02, "Mg": 0.01}, "lowest_empty_state_shares": {"O": 0.3, "Si": 0.01, "Hf": 0.05, "Nb": 0.64, "Mg": 0.0}, "threshold_shift_V": -0.672, "largest_force_left_eV_per_angstrom": 0.115, "dopants": {"Mg": {"effective_coordination_number": 5.12, "oxygen_bond_angstrom": 2.044, "share_of_its_oxygens_on_Si": 0.09, "share_of_its_oxygens_on_Hf": 0.91}, "Nb": {"effective_coordination_number": 4.51, "oxygen_bond_angstrom": 1.903, "share_of_its_oxygens_on_Si": 0.35, "share_of_its_oxygens_on_Hf": 0.65}}, "Si_O_Si_bridges": 42, "oxygens_on_one_Si": 12, "O_O_bonds": 0}, "structure_from_the_learned_potentials": {"cell_angstrom": [10.5, 10.5, 29.0], "elements": "O O O O Si O O Si Si Si O O Si O O O O Si Si O O O O O Si Si O Si O O O O O Si Si Si O Si Si Si Si O O O O O O Si O O O O O O O O O O Si Si Si O O Si O O Si O O O Si O O O O O Hf O O Hf O O O O Hf O O O O O O O Hf O Hf O Hf O O Hf O O Hf Hf Hf Hf O Hf Hf O O Hf O O Hf O O O O O O Hf Hf O Hf O O O O O Hf Hf Hf O O Hf O Hf O O Hf O O O O O O O O O Nb Mg O Nb Mg Nb O O Nb O O Nb O O O O O O Nb", "tags": "1011010000011000100100010110010101111111100011011001010111101110100100012111122221221221111122111222111211122112121221212111211212122222122112221111111111111111111111111", "positions_angstrom": [[3.852, 6.473, 12.314], [8.428, 9.501, 7.316], [1.009, 2.666, 9.718], [2.307, 8.45, 14.091], [6.46, 1.243, 5.84], [5.784, 8.316, 11.599], [7.334, 5.438, 5.557], [0.918, 10.482, 6.354], [5.293, 10.36, 8.084], [8.407, 6.592, 6.015], [3.147, 2.494, 5.923], [7.312, 3.808, 15.327], [7.336, 8.585, 11.212], [2.041, 4.934, 5.893], [6.105, 4.55, 7.806], [6.341, 0.931, 7.432], [5.215, 0.107, 9.686], [0.314, 2.493, 8.166], [7.405, 8.448, 8.012], [2.039, 10.454, 9.641], [0.814, 1.424, 7.076], [8.409, 8.034, 5.184], [5.873, 8.886, 7.623], [4.789, 5.232, 10.02], [0.693, 5.272, 6.761], [2.473, 0.375, 11.131], [3.521, 1.574, 11.197], [3.574, 0.929, 5.968], [9.287, 2.164, 8.56], [5.296, 2.678, 9.364], [3.861, 0.274, 7.444], [3.12, 9.568, 11.792], [2.281, 0.068, 5.456], [0.782, 9.563, 9.159], [0.727, 8.214, 14.253], [9.596, 6.48, 12.032], [3.765, 3.959, 11.984], [1.027, 6.47, 9.636], [9.023, 1.217, 9.846], [4.36, 2.474, 12.254], [0.896, 3.796, 14.15], [7.872, 6.982, 7.507], [10.147, 10.115, 5.405], [5.003, 0.852, 5.17], [7.79, 9.932, 12.046], [0.938, 8.089, 9.798], [0.218, 3.897, 7.425], [5.945, 1.486, 10.23], [0.787, 3.525, 12.502], [9.927, 5.966, 5.99], [1.153, 6.205, 7.988], [2.295, 5.754, 10.354], [7.592, 0.254, 5.179], [1.188, 1.013, 11.878], [3.555, 4.084, 7.933], [7.456, 1.071, 9.932], [10.329, 9.587, 13.977], [5.864, 2.047, 11.756], [0.534, 2.41, 11.329], [6.264, 4.364, 6.175], [3.639, 5.355, 11.173], [9.919, 10.344, 9.65], [10.274, 6.0, 10.612], [4.898, 4.13, 8.847], [9.462, 2.028, 11.194], [6.743, 2.852, 5.725], [3.355, 4.049, 6.308], [8.805, 5.288, 12.803], [0.94, 9.397, 7.558], [4.732, 4.597, 5.619], [8.635, 9.6, 5.707], [7.512, 8.599, 9.611], [4.59, 9.418, 22.015], [3.58, 5.821, 18.439], [8.321, 0.658, 19.902], [8.263, 8.421, 17.767], [6.881, 7.569, 16.151], [7.359, 0.672, 23.775], [2.061, 9.416, 21.809], [0.819, 2.418, 23.397], [7.359, 7.674, 23.786], [7.701, 9.023, 14.9], [7.359, 4.167, 23.781], [4.916, 4.172, 23.823], [4.232, 0.571, 18.197], [4.916, 7.666, 23.826], [4.595, 2.42, 22.01], [0.756, 7.469, 19.131], [3.148, 0.616, 20.051], [6.013, 7.593, 19.922], [5.339, 2.105, 19.189], [0.184, 2.268, 18.161], [6.064, 2.419, 23.404], [9.838, 9.418, 22.018], [4.414, 3.87, 18.501], [0.616, 0.604, 20.021], [7.133, 2.709, 19.743], [4.917, 0.671, 23.826], [7.31, 5.927, 21.826], [6.063, 9.418, 23.407], [8.485, 4.212, 20.212], [3.122, 7.668, 20.191], [3.492, 2.198, 15.59], [0.814, 5.919, 23.4], [1.72, 2.353, 19.712], [1.765, 9.33, 19.661], [3.253, 4.001, 20.144], [3.476, 7.669, 22.294], [6.059, 5.92, 23.407], [8.547, 7.674, 20.265], [6.038, 4.453, 19.581], [8.723, 7.67, 22.308], [0.775, 4.181, 19.831], [7.309, 9.42, 21.822], [7.406, 6.025, 19.563], [4.593, 5.921, 22.007], [10.171, 4.172, 23.828], [9.129, 5.955, 18.384], [2.112, 7.672, 23.773], [2.988, 2.356, 18.07], [9.839, 5.922, 22.014], [1.913, 5.842, 19.657], [7.304, 9.191, 19.72], [5.676, 9.942, 18.983], [3.479, 4.17, 22.292], [6.295, 6.391, 17.748], [5.433, 1.859, 16.646], [2.066, 2.421, 21.809], [8.036, 2.919, 17.966], [2.112, 4.166, 23.766], [4.601, 7.683, 18.445], [3.481, 0.669, 22.292], [8.727, 4.171, 22.306], [10.172, 0.67, 23.826], [9.842, 2.422, 22.014], [0.818, 9.416, 23.399], [3.138, 9.252, 18.224], [8.729, 0.67, 22.304], [2.112, 0.667, 23.763], [0.168, 9.564, 18.094], [7.348, 2.056, 16.228], [2.063, 5.925, 21.813], [10.17, 7.667, 23.83], [7.314, 2.425, 21.82], [8.801, 6.51, 15.999], [9.98, 4.118, 14.846], [3.361, 0.373, 16.26], [0.447, 7.814, 15.864], [3.3, 7.16, 16.311], [5.322, 8.636, 16.799], [9.746, 0.682, 18.424], [9.784, 4.097, 18.521], [1.671, 2.601, 14.915], [2.495, 5.572, 16.253], [3.575, 9.012, 15.664], [9.937, 7.487, 17.541], [6.733, 6.324, 14.599], [4.279, 2.131, 13.805], [4.183, 8.304, 12.672], [1.846, 5.13, 14.517], [4.912, 8.826, 14.187], [8.526, 10.144, 13.798], [8.534, 0.552, 17.036], [8.412, 7.525, 11.74], [8.088, 1.286, 14.46], [3.818, 4.158, 16.43], [1.105, 5.476, 17.496], [0.133, 7.139, 13.131], [8.298, 5.217, 14.661]]}, "structure_after_r2SCAN": {"cell_angstrom": [10.5, 10.5, 29.0], "elements": "O O O O Si O O Si Si Si O O Si O O O O Si Si O O O O O Si Si O Si O O O O O Si Si Si O Si Si Si Si O O O O O O Si O O O O O O O O O O Si Si Si O O Si O O Si O O O Si O O O O O Hf O O Hf O O O O Hf O O O O O O O Hf O Hf O Hf O O Hf O O Hf Hf Hf Hf O Hf Hf O O Hf O O Hf O O O O O O Hf Hf O Hf O O O O O Hf Hf Hf O O Hf O Hf O O Hf O O O O O O O O O Nb Mg O Nb Mg Nb O O Nb O O Nb O O O O O O Nb", "tags": "1011010000011000100100010110010101111111100011011001010111101110100100012111122221221221111122111222111211122112121221212111211212122222122112221111111111111111111111111", "positions_angstrom": [[3.92, 6.422, 12.211], [8.428, 9.501, 7.316], [1.039, 2.575, 9.684], [2.399, 7.989, 13.916], [6.46, 1.243, 5.84], [5.868, 8.316, 11.63], [7.334, 5.438, 5.557], [0.918, 10.482, 6.354], [5.293, 10.36, 8.084], [8.407, 6.592, 6.015], [3.147, 2.494, 5.923], [7.266, 3.46, 15.068], [7.418, 8.442, 11.183], [2.041, 4.934, 5.893], [6.105, 4.55, 7.806], [6.341, 0.931, 7.432], [5.212, 0.094, 9.678], [0.314, 2.493, 8.166], [7.405, 8.448, 8.012], [2.124, 10.188, 9.713], [0.814, 1.424, 7.076], [8.409, 8.034, 5.184], [5.873, 8.886, 7.623], [4.769, 5.248, 9.985], [0.693, 5.272, 6.761], [2.531, 0.283, 11.147], [3.425, 1.606, 10.999], [3.574, 0.929, 5.968], [9.287, 2.164, 8.56], [5.337, 2.69, 9.365], [3.861, 0.274, 7.444], [3.327, 9.698, 12.023], [2.281, 0.068, 5.456], [0.782, 9.479, 9.164], [0.815, 7.738, 14.083], [9.543, 6.173, 11.872], [3.764, 3.91, 11.928], [0.981, 6.394, 9.61], [9.029, 1.167, 9.809], [4.281, 2.392, 12.133], [0.872, 3.572, 14.055], [7.872, 6.982, 7.507], [10.147, 10.115, 5.405], [5.003, 0.852, 5.17], [8.08, 9.756, 11.898], [0.797, 7.996, 9.81], [0.218, 3.897, 7.425], [5.965, 1.464, 10.199], [0.817, 3.388, 12.412], [9.927, 5.966, 5.99], [1.153, 6.205, 7.988], [2.246, 5.716, 10.366], [7.592, 0.254, 5.179], [1.184, 0.864, 11.836], [3.555, 4.084, 7.933], [7.464, 1.012, 9.917], [10.497, 9.166, 13.939], [5.81, 1.958, 11.734], [0.557, 2.272, 11.27], [6.264, 4.364, 6.175], [3.614, 5.295, 11.122], [9.954, 10.321, 9.606], [10.198, 5.783, 10.428], [4.898, 4.13, 8.847], [9.482, 1.936, 11.166], [6.743, 2.852, 5.725], [3.355, 4.049, 6.308], [8.749, 4.934, 12.554], [0.94, 9.397, 7.558], [4.732, 4.597, 5.619], [8.635, 9.6, 5.707], [7.55, 8.532, 9.595], [4.628, 8.778, 21.616], [3.688, 5.22, 18.139], [8.321, 0.062, 19.455], [8.25, 8.058, 17.469], [6.732, 7.355, 15.74], [7.396, 0.032, 23.376], [2.098, 8.776, 21.41], [0.856, 1.778, 22.998], [7.396, 7.034, 23.388], [7.693, 8.826, 14.604], [7.396, 3.527, 23.382], [4.953, 3.532, 23.424], [4.374, -0.095, 17.796], [4.953, 7.026, 23.427], [4.632, 1.78, 21.611], [0.765, 6.871, 18.75], [3.152, 0.006, 19.641], [6.067, 6.918, 19.618], [5.426, 1.467, 18.803], [0.218, 1.666, 17.768], [6.101, 1.779, 23.005], [9.875, 8.778, 21.619], [4.468, 3.242, 18.156], [0.612, -0.003, 19.621], [7.21, 2.1, 19.351], [4.954, 0.031, 23.427], [7.347, 5.287, 21.427], [6.1, 8.778, 23.008], [8.542, 3.613, 19.806], [3.152, 7.085, 19.794], [3.329, 1.706, 15.404], [0.851, 5.279, 23.001], [1.756, 1.719, 19.315], [1.771, 8.747, 19.274], [3.293, 3.354, 19.767], [3.513, 7.028, 21.896], [6.096, 5.279, 23.008], [8.591, 7.055, 19.849], [6.119, 3.856, 19.11], [8.76, 7.03, 21.909], [0.815, 3.564, 19.45], [7.346, 8.78, 21.423], [7.443, 5.438, 19.134], [4.63, 5.281, 21.608], [10.208, 3.532, 23.429], [9.149, 5.385, 17.884], [2.15, 7.032, 23.374], [3.048, 1.746, 17.672], [9.876, 5.282, 21.615], [1.946, 5.228, 19.259], [7.287, 8.586, 19.359], [5.517, 9.28, 19.025], [3.516, 3.53, 21.893], [6.333, 6.068, 17.317], [5.448, 1.278, 16.265], [2.103, 1.781, 21.41], [8.09, 2.382, 17.572], [2.15, 3.526, 23.367], [4.63, 7.164, 18.174], [3.518, 0.029, 21.893], [8.764, 3.531, 21.908], [10.209, 0.03, 23.427], [9.879, 1.782, 21.615], [0.855, 8.776, 23.0], [3.084, 8.659, 17.792], [8.766, 0.03, 21.905], [2.149, 0.027, 23.364], [0.2, 8.983, 17.671], [7.347, 1.645, 15.851], [2.1, 5.285, 21.414], [10.207, 7.027, 23.432], [7.352, 1.784, 21.421], [8.692, 6.368, 15.602], [9.973, 3.997, 14.729], [3.285, -0.147, 15.911], [0.606, 7.194, 15.648], [3.709, 6.634, 16.105], [5.379, 8.544, 16.738], [9.753, 0.092, 17.983], [9.844, 3.52, 18.106], [1.516, 2.3, 14.821], [2.73, 5.102, 16.021], [3.475, 8.494, 15.587], [9.875, 7.028, 17.202], [6.636, 5.986, 14.268], [4.08, 1.89, 13.617], [4.264, 8.185, 12.684], [1.96, 4.806, 14.324], [5.054, 8.328, 14.268], [8.761, 9.892, 13.657], [8.601, 0.093, 16.553], [8.366, 7.255, 11.686], [8.356, 1.097, 14.142], [3.949, 3.629, 16.12], [1.324, 4.827, 17.195], [0.154, 6.755, 12.934], [8.192, 4.911, 14.391]]}, "run_times": ["melt and quench of 2 cells with the learned potential PET-MAD, 64 runs (169 atoms): 3,470 to 7,090 s each on 4 vCPUs (AMD EPYC, Intel Xeon).", "r²SCAN relaxation, 128 runs (169 atoms): 114 to 1,054 s each on 16 vCPUs (AMD EPYC, Intel Xeon).", "HSE06 single point, 4 runs (169 atoms): 475 to 845 s each on 16 vCPUs (AMD EPYC, Intel Xeon)."]}